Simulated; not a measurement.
{"formula": "Sr5C4S", "space_group": "Cm", "property": "magnetic ground state among collinear orders", "method": {"name": "r²SCAN+rVV10", "program": "dft", "known_error": "On metals with no moment on V to Ni or in an f shell in our tests, it told rightly whether a magnet has a net moment or is an antiferromagnet in 4 of 7, gave moments to 7 of 18 that have no magnetic order, and made weak magnets' moments several times too large. Its competing phases and elements may have used any of our builds. Put on one zero, their energies agreed within 0.13 meV per atom in nine of ten, but about one magnetic run in fifty ended in another state."}, "caution": "Some of these results are doubtful; see the notes after them.", "structure": {"cell": {"a": 22.274, "b": 5.78, "c": 4.322, "beta": 95.74}, "sites": [["Sr", "2a", 0, 0, 0], ["Sr", "2a", 0.1889, 0, 0.2545], ["Sr", "2a", 0.4003, 0, 0.4673], ["Sr", "2a", 0.5945, 0, 0.61], ["Sr", "2a", 0.7873, 0, 0.881], ["C", "2a", 0.0744, 0, 0.5109], ["C", "2a", 0.1145, 0, 0.7404], ["C", "2a", 0.6725, 0, 0.13], ["C", "2a", 0.712, 0, 0.3627], ["S", "2a", 0.4919, 0, 0.0216]], "relaxed_in": "r²SCAN+rVV10", "starting_structure": "a calculated one from the Open Quantum Materials Database"}, "values": {"magnetic_order": "ferromagnetic", "kind_of_order_is_decided_in_this_method": false, "net_moment_μB_per_formula_unit": 0.83, "magnetisation_T": 0.035, "spin_polarisation_at_fermi_level_percent": -23, "list_of_orders": [{"order": "parallel spins", "energy_meV_per_magnetic_atom": 0}, {"order": "no moments", "energy_meV_per_magnetic_atom": 15.5}]}, "ground_state": {"method": "r²SCAN+rVV10", "program": "dft", "energy_above_hull_meV_per_atom": 73}, "notes_on_the_results": {"notes": ["By their coarse meshes of k-points, the list's energies can be several meV off.", "The polarisation is averaged over about 0.1 eV, and is negative since it favours the minority spin.", "The magnetic order is undecided, since no order with opposed spins was tried. The values are for parallel spins. The moment lies between the atoms. DFT often gives a metal weak moments that the real one lacks, so this one's may not be real.", "This is the lowest state found from two collinear starts. The list's distances and energies, per magnetic atom, are from rougher runs with fewer k-points, on the structure relaxed from parallel spins. With the two compared states relaxed and with the full k-points, the best other state lies 13.2 meV per magnetic atom higher. Most of the moment lies outside the spheres of the atoms that count as magnetic, so these energies aren't couplings between those atoms' spins. The atoms that count as magnetic here are 4/5 of the Sr."]}}